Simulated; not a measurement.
{"formula": "Na2BiAtO6", "space_group": "P2_1/c", "property": "relaxed structure and formation energy", "method": {"name": "r²SCAN", "program": "dft", "known_error": "On oxides and halides in our tests, it missed measured formation enthalpies by 0.07 eV per atom and volumes by 1% on average."}, "notes": ["A learned potential took the relaxation's first steps, and DFT finished it. No distortion of lower symmetry was looked for, except any that an order of spins or orbitals brings, so the crystal may be unstable against one.", "The values with spin–orbit coupling rest on a further run, with no atom moved. All the others leave it out. In our tests on four compounds of Pb, formation energies lay 0.12 eV per atom below measured enthalpies on average without the coupling, and 0.03 below with it.", "The hull is built from a list of measured and predicted phases of these elements, in the same method. Most of those were relaxed by a learned potential and then loosely by DFT, which in a few left the potential's cell as it was.", "A label such as O1 counts that element's sites, in the structure's order.", "Our list of phases has no other structure of this formula, so none was compared.", "Nearly all the compounds of At from which the hull is built are copies of like elements' compounds, so a missing competing phase is likelier than usual.", "Spin–orbit coupling, left out unless a result names it, is strong in At. In our r²SCAN tests it raised four astatides' formation energies by 0.2 eV per At atom, lowered KAtF₄'s by as much, and narrowed the astatides' gaps by up to 0.9 eV.", "Astatine has no stable isotope, so this crystal is radioactive.", "With spin–orbit coupling a gap in r²SCAN is usually too narrow, so it needn't be nearer the real one than the gap without."], "caution": "Some of these results are doubtful; see the notes after them.", "values": {"formation_energy_eV_per_atom": -1.071, "energy_above_hull_meV_per_atom": 29, "band_gap_eV": 0.6, "gap_is_direct": false, "least_direct_gap_eV": 1.18, "density_g_per_cm3": 6.98, "volume_Å3_per_atom": 13.35, "magnetic_order": "none", "formation_energy_with_spin_orbit_eV_per_atom": -0.954, "band_gap_with_spin_orbit_eV": 0.43, "least_direct_gap_with_spin_orbit_eV": 1.03, "dimensions_of_bonding": 3, "is_polar": false, "nearest_neighbours_Å": {"Bi–O": 2.11, "At–O": 2.13, "Na–O": 2.34}, "neighbours": {"Na": "8 O at 2.34 to 2.90 Å [2 more O at 3.42 to 3.48 Å]", "Bi": "6 O (2 at 2.11 and 4 at 2.12 Å) [BiO₆ octahedron]", "At": "6 O (2 at 2.13 and 4 at 2.14 Å)", "O1": "1 Bi at 2.12 Å, 1 At at 2.14 Å and 2 Na at 2.34 and 2.49 Å", "O2": "1 Bi at 2.11 Å, 1 At at 2.14 Å and 3 Na (1 at 2.36, 1 at 2.73 and 1 at 2.88 Å)", "O3": "1 Bi at 2.12 Å, 1 At at 2.13 Å and 3 Na (1 at 2.37, 1 at 2.71 and 1 at 2.90 Å)"}, "shortest_distances_of_other_pairs_Å": {"Na–Bi": 3.32, "Na–Na": 3.97}, "lowest_mixture_of_other_formulas": [{"formula": "NaAtO3", "space_group": "Pnma", "share_of_atoms": 0.5, "formation_energy_eV_per_atom": -0.925, "structure_is_by_analogy": true}, {"formula": "NaBiO3", "space_group": "R-3", "share_of_atoms": 0.5, "formation_energy_eV_per_atom": -1.276, "structure_is_from": "the Materials Project"}], "energy_above_that_mixture_meV_per_atom": 29}, "structure": {"cell": {"a": 5.671, "b": 5.806, "c": 9.901, "beta": 125.01}, "sites": [["Na", "4e", 0.2608, 0.0467, 0.7496], ["Bi", "2a", 0, 0, 0], ["At", "2d", 0.5, 0, 0.5], ["O", "4e", 0.14, 0.0407, 0.2483], ["O", "4e", 0.2498, 0.6998, 0.0565], ["O", "4e", 0.3597, 0.1988, 0.0571]], "relaxed_in": "r²SCAN", "before_relaxation": {"source": "a guess, made by putting other elements into another crystal's structure, with its cell estimated from like compounds, by learned potentials and a fit to DFT's volumes", "space_group": "P2_1/c", "cell": {"a": 5.672, "b": 5.82, "c": 9.904, "beta": 124.92}, "sites": [["Na", "4e", 0.2637, 0.0502, 0.7513], ["Bi", "2a", 0, 0, 0], ["At", "2d", 0.5, 0, 0.5], ["O", "4e", 0.1396, 0.0472, 0.253], ["O", "4e", 0.2584, 0.6949, 0.061], ["O", "4e", 0.3699, 0.1995, 0.0592]]}}, "notes_on_the_results": {"notes": ["With a gap as narrow as this crystal's, r²SCAN can put the wrong valley lowest, as it does in Ge.", "Through its 8 O, Na shares faces with 1 Bi and 1 At, edges with 4 Na, 2 Bi and 2 At, and corners with 6 Na, 1 Bi and 1 At. Through its 6 O, Bi shares faces with 2 Na, edges with 4 Na, and corners with 2 Na and 6 At. Through its 6 O, At shares faces with 2 Na, edges with 4 Na, and corners with 2 Na and 6 Bi.", "The formation energy is relative to bcc Na, rhombohedral Bi, solid At₂ (a calculated form, as the solid has never been made) and O₂ molecules.", "The relaxed crystal is itself among the listed phases, one built by analogy with a form of Na₂BiIO₆.", "No moments survive from a start with parallel spins.", "The band gap is indirect, from the zone-boundary point k = (0.5, 0.5, −0.5) to the zone-boundary point k = (0.5, 0, −1). The least direct gap lies at the zone-boundary point k = (0.5, 0, −1). Here k is in the reciprocal axes of the conventional cell.", "Spin–orbit coupling changes the gap by at most a third, and on average narrows the direct gaps by under a third of the least one, so the bands are taken not to be inverted by it.", "At its size, the gap in r²SCAN is typically 20 to 40% too narrow, by our tests, and can be under half the real one."]}, "run_times": {"relaxation_and_ground_state": ["The learned potential PET-MAD, first guess at the structure, which DFT may not use (20 atoms): 11 s on 4 vCPUs (AMD EPYC).", "r²SCAN single point, 2 runs (20 atoms): 25 s (48 k-points) and 76 s (36 k-points, spin-polarised) on 4 vCPUs (Intel Xeon).", "r²SCAN single point (20 atoms, 150 k-points): 19 s on 16 vCPUs (Intel Xeon).", "r²SCAN relaxation (20 atoms, 72 k-points, 8 steps): 56 s on 16 vCPUs (Intel Xeon).", "r²SCAN single point with band energies, 4 runs (20 atoms, 96 k-points): from 12 s (bands at 6 k-points) to 55 s (bands at 162 k-points) on 16 vCPUs (Intel Xeon), summing to 1.9 min.", "r²SCAN+SOC single point with band energies, 2 runs (20 atoms, 48 k-points): 1.8 min (bands at 12 k-points) and 17 min (with a search for the band edges over many further k-points) on 16 vCPUs (Intel Xeon).", "Together these used 6.0 vCPU-hours."]}}